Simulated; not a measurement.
{"formula": "BaLaAuSe3", "space_group": "Cmcm", "property": "Bader charges", "method": {"name": "r²SCAN+rVV10, with Bader's analysis of the density", "program": "our DFT code", "known_error": "In our tests on over 100 crystals, our DFT code's and VASP's mean charges of an element differed by 0.01 e in the median, and by about 0.3 e at most, in perchlorates, where our DFT code's match a calculation with all the electrons."}, "notes": ["Sites are numbered by element in the order of the structure's list, and are given only where an element's atoms differ by 0.05 e or more.", "A Bader charge is not an oxidation state: in a salt it's usually smaller, and in an alloy it also counts how the atoms share the space.", "Our own script averages the atoms' charges, and gives any maximum of the density on a bond between two like atoms of a non-metal or metalloid to those atoms.", "The values leave out spin–orbit coupling.", "The remaining notes are on the crystal's structure and ground state.", "The gap in r²SCAN+rVV10 is typically 20 to 30% too narrow, by our tests."], "values": {"mean_charges_e": {"Ba": 1.46, "La": 1.83, "Au": -0.23, "Se": -1.02}, "charges_of_unlike_sites_e": {"Se1": -0.96, "Se2": -1.05}, "mean_basin_volumes_Å3": {"Ba": 27.0, "La": 21.2, "Au": 24.4, "Se": 32.2}}, "structure": {"cell": {"a": 4.333, "b": 14.15, "c": 11.041}, "sites": [["Ba", "4c", 0, 0.2496, 0.25], ["La", "4a", 0, 0, 0], ["Au", "4c", 0, 0.5336, 0.25], ["Se", "4c", 0, 0.9194, 0.25], ["Se", "8f", 0, 0.3569, 0.5598]], "relaxed_in": "r²SCAN+rVV10", "starting_structure": "a calculated one from the Open Quantum Materials Database"}, "ground_state": {"method": "r²SCAN+rVV10", "program": "our DFT code", "energy_above_hull_meV_per_atom": 9, "magnetic_order": "none"}, "run_times": {"this_property": ["Our DFT code, r²SCAN+rVV10 single point with Bader charges (12 atoms, 108 k-points): 31 s on 4 vCPUs (AMD EPYC)."]}}